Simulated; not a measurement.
{"formula": "NbAu2", "space_group": "P6/mmm", "property": "relaxed structure and ground state", "method": {"name": "r²SCAN", "program": "VASP 6.6.1", "in_general": "The crystal is relaxed with density functional theory in VASP, a plane-wave PAW code, using r²SCAN, a meta-GGA functional, with spin. DFT starts from a learned potential's guess (PET-MAD or PET-OMat) where that lies near the starting structure, and from the starting structure too where the guess goes far. A few collinear magnetic orders are tried wherever a moment survives, and the relaxation keeps the starting symmetry unless such an order lowers it. All this is at 0 K, for perfectly ordered crystals, without zero-point energy, spin–orbit coupling, a Hubbard U or long-range dispersion forces. VASP gives the energies, forces and stresses, and our own optimiser moves the atoms and the cell, with the stress corrected for the finite cutoff."}, "structure": {"cell": {"a": 4.663, "c": 2.74}, "sites": [["Nb", "1a", 0, 0, 0], ["Au", "2d", "1/3", "2/3", 0.5]], "relaxed_in": "r²SCAN", "starting_structure": "a measured one from the Crystallography Open Database", "before_relaxation": {"space_group": "P6/mmm", "cell": {"a": 4.61, "c": 2.72}, "sites": [["Nb", "1a", 0, 0, 0], ["Au", "2d", "1/3", "2/3", 0.5]]}}, "values": {"volume_Å3_per_atom": 17.2, "density_g_per_cm3": 15.67, "formation_energy_eV_per_atom": -0.164, "cohesive_energy_eV_per_atom": 4.56, "band_gap_eV": 0.0, "magnetic_order": "none"}, "measured": ["Measured at an unlisted temperature: a = 4.610 Å and c = 2.720 Å (Naturwissenschaften 47, 512, 1960; COD 1510446). The relaxed volume is 3.1% larger."], "notes_on_the_results": {"notes": ["Relaxed NbAu₂: space group P6/mmm, 3 atoms in the primitive cell, 17.20 Å³ per atom, 15.67 g/cm³", "Neighbours: Nb has 2 Nb at 2.74 Å (180° apart) and 12 Au at 3.02 Å. Au has 5 Au (3 at 2.69 and 2 at 2.74 Å) and 6 Nb at 3.02 Å.", "Formation energy: −0.164 eV per atom, from bcc Nb (space group Im-3m) and fcc Au (space group Fm-3m).", "Cohesive energy: 4.56 eV per atom, from free atoms. The elements' own are Nb 6.40, Au 3.39. These all leave out spin–orbit coupling, which usually lowers a free atom's energy more than a bound one's, and so would probably lower the crystal's cohesive energy by up to about 0.03 eV per atom.", "Magnetism: no moments. No lower state came from starting with parallel spins.", "Band gap (r²SCAN): none, so it is a metal. The density of states at the Fermi level, averaged over about 0.1 eV, is 0.27 per eV per atom."]}, "run_times": {"this_calculation": ["VASP, r²SCAN single point, 3 runs (3 atoms, light settings): from 51 s (588 k-points) to 95 s (588 k-points, spin-polarised) on 4 vCPUs (Intel Xeon), summing to 3.5 min.", "The learned potential PET-OMat, finite-difference Hessian to precondition DFT's relaxation, 2 runs (3 atoms): 8 s each on 4 vCPUs (AMD EPYC).", "VASP, r²SCAN relaxation (3 atoms, 539 k-points, 3 steps): 2.7 min on 4 vCPUs (Intel Xeon).", "VASP, r²SCAN relaxation (3 atoms, 2,736 k-points, 2 steps): 87 s on 16 vCPUs (Intel Xeon).", "VASP, r²SCAN single point with band energies (3 atoms, 1,134 k-points, bands at 184 k-points): 2.3 min on 4 vCPUs (Intel Xeon).", "Together these used 58 vCPU-minutes."]}}